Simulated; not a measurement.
{"material": "HfSn on O-terminated diamond(001)", "family": "contacts to diamond", "design": {"semiconductor": "diamond", "face": "(001)", "contact": "HfSn", "termination": "O"}, "name": "HfSn on O-terminated diamond(001)", "semiconductor": "diamond", "semiconductor_face": "(001)", "contact": "HfSn", "contact_structure": "relaxed from COD 2310242", "contact_space_group": "P2_13", "spin": "none, so any magnetic order is left out", "terminating_element": "O", "segregated_element": null, "method": "Periodic cells of alternating semiconductor and contact, each with two interfaces and its own orientation of the contact, which takes the strain. The learned potential PET-MAD chose each cell's endings and arrangement. Our DFT code then relaxed all but the semiconductor's middle in r²SCAN (PAW, 480 eV). A barrier joins r²SCAN's Fermi level to the bulk's HSE06 band edges through the electrostatic potential in that middle, with spin–orbit coupling in the valence edge. It and the interface energy are means of the cell's two interfaces. The interface energy is against the bulk semiconductor and the strained contact, whose strain energy is the learned potential's, at the chemical potentials given, which are in the middle of any range that is left free, and against the pure element for any added atoms. That with no reservoir has each cell at the potentials that favour it least, of those that the two crystals allow. A relaxation has settled once its forces are under 0.12 eV/Å and the next step promises under 0.03 eV, or once they are under 0.35 eV/Å and two steps have gained under 0.03 eV.", "check_against_measurements": {"summary": "This method failed its comparison with measurements on such contacts. Against published hole barriers of 38 contacts on bare or terminated diamond, it was 0.62 eV off (root mean square), and 0.31 eV too high on average. The difference between two contacts or terminations was 0.66 eV off, which ties with the 0.67 eV of predicting none. Compounds and interface energies are unchecked. That comparison came before terminated faces were made to keep their order, and a rerun of most of those cases was no better. The calculated gap is 5.30 eV, against a measured 5.47 (as quoted by Baumann and Nemanich, Journal of Applied Physics 83, 2072, 1998). So these values are this method's, and aren't known to be a real contact's.", "properties": {}}, "notes": ["with one cell, the barrier is that of the arrangement found, and another search could give a different one", "the interface energy includes the added atoms' binding, against their own gas or crystal, so it can be negative", "every interface is clean and at 0 K; the search lets the outer 3 to 4 Å of each crystal mix, which for a reactive metal can take up most or all of the contact, as that may be only 11 Å thick", "the search is short and can miss the lowest arrangement, and the barriers have no image lowering or band bending", "the k-mesh is shifted to leave out the zone's centre, so states at a band's very edge aren't sampled; a negative barrier means that the Fermi level lies in the band, and its size is rough", "VASP supplied the band edges' small steps from the k-mesh to the true extrema, and the spin–orbit shift", "each face has one terminating atom for each of its outer atoms, and the search favoured arrangements that keep that layer on it under the contact"], "electron_barrier_eV": 2.91, "hole_barrier_eV": 2.39, "hse06_band_gap_eV": 5.3, "interface_energy_J_per_m2": -4.12, "interface_energy_with_no_reservoir_J_per_m2": -4.12, "values_are": "means over the cells", "cells_without_a_result": 0, "barrier_standard_error_eV": 0.52, "barrier_standard_error_is": "from the 0.52 eV by which such a contact's cells usually scatter", "chemical_potentials_against_the_elements_eV": {"C": 0.0, "Hf": -0.36, "Sn": -0.36}, "cells": [{"contact_face": "(100)", "contact_strains_percent": [-0.2, -0.2], "area_angstrom2": 31.7, "formula": "C110Hf10O10Sn10", "electron_barrier_eV": 2.91, "hole_barrier_eV": 2.39, "interface_energy_J_per_m2": -4.12, "k_mesh": [6, 6, 1], "largest_force_eV_per_angstrom": 0.128, "relaxation_settled": true, "thickest_mixed_layer_angstrom": 0.0, "contact_atoms": 20, "contact_atoms_over_3.6_angstrom_from_the_semiconductors": 16, "structure_from_the_learned_potential": {"lattice_angstrom": [[2.518, 5.035, 0.0], [-5.035, 2.518, 0.0], [-0.266, 2.574, 36.963]], "species": ["Sn", "Hf", "Sn", "Sn", "Hf", "Hf", "O", "O", "O", "O", "O", "C", "C", "C", "C", "C", "C", "C", "C", "C", "C", "C", "C", "C", "C", "C", "C", "C", "C", "C", "C", "C", "C", "C", "C", "C", "C", "C", "C", "C", "C", "C", "C", "C", "C", "C", "C", "C", "C", "C", "C", "C", "C", "C", "C", "C", "C", "C", "C", "C", "C", "C", "C", "C", "C", "C", "C", "C", "C", "C", "C", "C", "C", "C", "C", "C", "C", "C", "C", "C", "C", "C", "C", "C", "C", "C", "C", "C", "C", "C", "C", "C", "C", "C", "C", "C", "C", "C", "C", "C", "C", "C", "C", "C", "C", "C", "C", "C", "C", "C", "C", "C", "C", "C", "C", "C", "C", "C", "C", "C", "C", "O", "O", "O", "O", "O", "Hf", "Hf", "Sn", "Sn", "Hf", "Sn", "Sn", "Hf", "Hf", "Sn", "Sn", "Hf", "Hf", "Sn"], "cartesian_positions_angstrom": [[-1.91, 4.136, -15.768], [-1.895, 7.173, -15.293], [-1.481, 1.624, -13.882], [1.294, 2.752, -13.788], [-1.121, 4.607, -12.283], [-3.783, 2.576, -12.109], [-2.442, 6.15, -11.157], [-0.034, 6.147, -11.132], [0.025, 3.689, -10.978], [-2.486, 3.695, -10.995], [-0.045, 1.078, -10.919], [-2.517, 5.847, -9.782], [0.004, 5.838, -9.766], [0.02, 4.171, -9.711], [-2.524, 4.206, -9.707], [-0.013, 1.241, -9.698], [-1.27, 1.227, -8.934], [-1.256, 6.199, -8.928], [1.269, 3.781, -8.909], [-3.779, 3.839, -8.909], [-1.262, 3.857, -8.88], [-3.764, 2.502, -8.063], [-1.284, 2.537, -8.051], [1.21, 2.545, -7.979], [1.308, 5.024, -7.986], [-1.256, 5.036, -7.931], [-2.52, 2.522, -7.146], [-5.016, 2.521, -7.12], [-0.025, 2.527, -7.118], [0.011, 5.038, -7.09], [-2.531, 5.048, -7.087], [0.008, 6.306, -6.228], [0.007, 1.269, -6.227], [-2.525, 3.778, -6.228], [-2.514, 6.3, -6.212], [-0.005, 3.778, -6.216], [-1.262, 3.778, -5.334], [-1.254, 6.298, -5.33], [-1.253, 1.264, -5.334], [1.256, 3.777, -5.329], [-3.774, 3.778, -5.334], [1.259, 2.518, -4.446], [-1.257, 2.52, -4.448], [1.257, 5.037, -4.446], [-3.774, 2.52, -4.448], [-1.26, 5.042, -4.447], [0.0, 5.036, -3.561], [-2.518, 2.518, -3.561], [-2.518, 5.036, -3.561], [0.0, 0.0, -3.561], [0.0, 2.518, -3.561], [0.0, 6.294, -2.67], [-2.518, 3.777, -2.67], [-2.518, 6.294, -2.67], [0.0, 1.259, -2.67], [0.0, 3.777, -2.67], [1.259, 3.777, -1.78], [-1.259, 1.259, -1.78], [-1.259, 3.777, -1.78], [-1.259, 6.294, -1.78], [-3.777, 3.777, -1.78], [1.259, 5.036, -0.89], [-1.259, 2.518, -0.89], [-1.259, 5.036, -0.89], [-3.777, 2.518, -0.89], [1.259, 2.518, -0.89], [-2.518, 5.036, 0.0], [0.0, 0.0, 0.0], [0.0, 2.518, 0.0], [0.0, 5.036, 0.0], [-2.518, 2.518, 0.0], [-2.518, 6.294, 0.89], [0.0, 1.259, 0.89], [0.0, 3.777, 0.89], [-2.518, 1.259, 0.89], [-2.518, 3.777, 0.89], [-1.259, 3.777, 1.78], [-1.259, 6.294, 1.78], [-3.777, 3.777, 1.78], [1.259, 3.777, 1.78], [-1.259, 1.259, 1.78], [-1.259, 5.036, 2.67], [-3.777, 2.518, 2.67], [1.259, 2.518, 2.67], [1.259, 5.036, 2.67], [-1.259, 2.518, 2.67], [0.0, 2.518, 3.561], [0.0, 5.036, 3.561], [-2.518, 2.518, 3.561], [-2.518, 5.036, 3.561], [0.0, 0.0, 3.561], [-2.52, 3.776, 4.445], [0.003, 3.777, 4.448], [-0.005, 1.258, 4.448], [-2.518, 6.295, 4.452], [-0.004, 6.294, 4.451], [-1.253, 3.78, 5.326], [-3.783, 3.775, 5.332], [-1.262, 6.295, 5.343], [-1.27, 1.258, 5.342], [1.264, 3.782, 5.343], [-1.272, 2.523, 6.201], [1.268, 2.513, 6.204], [-1.236, 5.032, 6.226], [-3.798, 2.524, 6.233], [1.259, 5.042, 6.261], [-0.006, 2.507, 7.057], [-2.465, 5.02, 7.083], [-2.565, 2.541, 7.091], [0.018, 5.023, 7.171], [-0.02, 0.019, 7.176], [-2.516, 3.785, 7.999], [0.012, 3.69, 8.005], [-2.525, 1.332, 8.037], [-2.522, 6.248, 8.011], [-0.012, 1.338, 8.06], [-1.253, 3.373, 8.825], [-1.271, 6.268, 8.814], [1.282, 3.334, 8.836], [-3.758, 4.187, 8.865], [-1.294, 1.738, 8.901], [-1.283, 6.112, 10.037], [1.325, 3.826, 10.089], [-3.75, 3.717, 10.148], [-1.222, 3.817, 10.149], [-1.381, 1.458, 10.277], [0.201, 4.914, 11.179], [-2.544, 3.119, 11.564], [-2.189, 6.237, 12.851], [-0.058, 2.269, 13.124], [0.265, 5.288, 14.43], [-2.299, 3.354, 14.828], [-2.565, 6.458, 15.769], [0.166, 1.924, 16.006], [-0.26, 7.204, 17.469], [-0.48, 4.302, 17.445], [2.376, 6.029, 18.724], [-2.973, 5.429, 18.644], [0.114, 5.116, 20.271], [-2.109, 3.091, 20.285]]}, "structure_relaxed_in_r2scan": {"lattice_angstrom": [[2.518, 5.035, 0.0], [-5.035, 2.518, 0.0], [0.155, 3.049, 36.953]], "species": ["Sn", "Hf", "Sn", "Sn", "Hf", "Hf", "O", "O", "O", "O", "O", "C", "C", "C", "C", "C", "C", "C", "C", "C", "C", "C", "C", "C", "C", "C", "C", "C", "C", "C", "C", "C", "C", "C", "C", "C", "C", "C", "C", "C", "C", "C", "C", "C", "C", "C", "C", "C", "C", "C", "C", "C", "C", "C", "C", "C", "C", "C", "C", "C", "C", "C", "C", "C", "C", "C", "C", "C", "C", "C", "C", "C", "C", "C", "C", "C", "C", "C", "C", "C", "C", "C", "C", "C", "C", "C", "C", "C", "C", "C", "C", "C", "C", "C", "C", "C", "C", "C", "C", "C", "C", "C", "C", "C", "C", "C", "C", "C", "C", "C", "C", "C", "C", "C", "C", "C", "C", "C", "C", "C", "C", "O", "O", "O", "O", "O", "Hf", "Hf", "Sn", "Sn", "Hf", "Sn", "Sn", "Hf", "Hf", "Sn", "Sn", "Hf", "Hf", "Sn"], "cartesian_positions_angstrom": [[-2.412, 3.878, -15.744], [-2.354, 7.026, -15.368], [-1.556, 1.558, -13.902], [1.261, 2.614, -13.622], [-0.981, 4.307, -12.538], [-3.76, 2.49, -12.065], [-2.485, 6.27, -11.064], [-0.045, 6.151, -11.102], [0.019, 3.697, -10.979], [-2.47, 3.764, -11.053], [-0.023, 1.143, -10.96], [-2.515, 5.881, -9.764], [-0.002, 5.833, -9.769], [0.01, 4.163, -9.718], [-2.514, 4.207, -9.742], [-0.008, 1.261, -9.728], [-1.266, 1.226, -8.943], [-1.249, 6.204, -8.918], [1.265, 3.775, -8.903], [-3.776, 3.828, -8.931], [-1.266, 3.854, -8.895], [-3.762, 2.5, -8.072], [-1.286, 2.534, -8.066], [1.214, 2.535, -7.988], [1.314, 5.024, -7.994], [-1.26, 5.036, -7.939], [-2.522, 2.516, -7.155], [-5.012, 2.518, -7.128], [-0.024, 2.521, -7.13], [0.016, 5.034, -7.1], [-2.533, 5.041, -7.094], [0.007, 6.299, -6.235], [0.001, 1.262, -6.237], [-2.527, 3.773, -6.234], [-2.515, 6.298, -6.222], [-0.002, 3.775, -6.223], [-1.263, 3.775, -5.34], [-1.255, 6.296, -5.34], [-1.257, 1.259, -5.344], [1.259, 3.776, -5.334], [-3.778, 3.776, -5.343], [1.26, 2.517, -4.449], [-1.258, 2.517, -4.451], [1.256, 5.036, -4.45], [-3.777, 2.518, -4.451], [-1.259, 5.037, -4.45], [0.0, 5.036, -3.561], [-2.518, 2.518, -3.561], [-2.518, 5.036, -3.561], [0.0, 0.0, -3.561], [0.0, 2.518, -3.561], [0.0, 6.294, -2.67], [-2.518, 3.777, -2.67], [-2.518, 6.294, -2.67], [0.0, 1.259, -2.67], [0.0, 3.777, -2.67], [1.259, 3.777, -1.78], [-1.259, 1.259, -1.78], [-1.259, 3.777, -1.78], [-1.259, 6.294, -1.78], [-3.777, 3.777, -1.78], [1.259, 5.036, -0.89], [-1.259, 2.518, -0.89], [-1.259, 5.036, -0.89], [-3.777, 2.518, -0.89], [1.259, 2.518, -0.89], [-2.518, 5.036, 0.0], [0.0, 0.0, 0.0], [0.0, 2.518, 0.0], [0.0, 5.036, 0.0], [-2.518, 2.518, 0.0], [-2.518, 6.294, 0.89], [0.0, 1.259, 0.89], [0.0, 3.777, 0.89], [-2.518, 1.259, 0.89], [-2.518, 3.777, 0.89], [-1.259, 3.777, 1.78], [-1.259, 6.294, 1.78], [-3.777, 3.777, 1.78], [1.259, 3.777, 1.78], [-1.259, 1.259, 1.78], [-1.259, 5.036, 2.67], [-3.777, 2.518, 2.67], [1.259, 2.518, 2.67], [1.259, 5.036, 2.67], [-1.259, 2.518, 2.67], [0.0, 2.518, 3.561], [0.0, 5.036, 3.561], [-2.518, 2.518, 3.561], [-2.518, 5.036, 3.561], [0.0, 0.0, 3.561], [-2.518, 3.777, 4.447], [0.004, 3.778, 4.45], [-0.005, 1.258, 4.45], [-2.517, 6.295, 4.454], [-0.003, 6.294, 4.452], [-1.253, 3.777, 5.33], [-3.783, 3.775, 5.332], [-1.259, 6.296, 5.345], [-1.269, 1.257, 5.345], [1.266, 3.779, 5.347], [-1.273, 2.523, 6.21], [1.273, 2.51, 6.21], [-1.234, 5.031, 6.233], [-3.802, 2.526, 6.237], [1.257, 5.038, 6.266], [-0.002, 2.509, 7.061], [-2.464, 5.017, 7.092], [-2.567, 2.536, 7.095], [0.019, 5.02, 7.176], [-0.025, 0.016, 7.182], [-2.514, 3.779, 8.014], [0.01, 3.689, 8.022], [-2.52, 1.323, 8.03], [-2.522, 6.25, 8.017], [-0.012, 1.334, 8.052], [-1.255, 3.367, 8.85], [-1.267, 6.265, 8.814], [1.279, 3.337, 8.852], [-3.765, 4.162, 8.873], [-1.29, 1.716, 8.898], [-1.275, 6.061, 10.03], [1.319, 3.814, 10.102], [-3.771, 3.693, 10.144], [-1.213, 3.77, 10.173], [-1.368, 1.403, 10.233], [0.176, 4.942, 11.184], [-2.594, 3.245, 11.659], [-2.236, 6.203, 12.823], [-0.069, 2.391, 13.19], [0.152, 5.563, 14.515], [-2.467, 3.571, 14.781], [-2.676, 6.641, 15.773], [0.007, 2.151, 16.067], [-0.35, 7.353, 17.428], [-0.617, 4.471, 17.579], [2.304, 6.332, 18.774], [-3.071, 5.731, 18.7], [0.105, 5.497, 20.386], [-2.206, 3.432, 20.243]]}}], "run_times": ["structure search with the learned potential PET-MAD (140 atoms): 1,033 s on 16 vCPUs (AMD EPYC).", "r²SCAN relaxation in our DFT code (140 atoms): 223 s on 16 vCPUs (AMD EPYC).", "r²SCAN single point in our DFT code (140 atoms): 705 s on 16 vCPUs (Intel Xeon)."]}